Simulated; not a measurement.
{"formula": "RhS2Br12", "space_group": "R-3m", "property": "plasma frequency and Fermi velocity", "method": {"name": "r²SCAN+rVV10", "program": "The DFT code and BoltzTraP2 26.3.1", "known_error": "In our tests on 28 metals, its plasma frequencies missed the measured ones by 13% in the median and were mostly too high, most of all in the magnets Fe and FeSn, at 1.7 and 2.6 times the measured."}, "notes": ["BoltzTraP2 interpolated the bands from 144 irreducible k-points. The sums over the Fermi surface are at 300 K, without spin–orbit coupling. The plasma frequency is Drude's, unscreened. All electrons are taken to have one mean free path λ, which isn't calculated. Correlations that make electrons heavier are left out."], "caution": "The crystal's structure or ground state is in some doubt; see the notes after the results.", "values": {"plasma_frequency_eV": 1.14, "rms_fermi_velocity_1e5_m_per_s": 1.85, "resistivity_times_mean_free_path_1e-16_ohm_m2": 81.7, "lowest_plasma_frequency_eV": 1.06, "highest_plasma_frequency_eV": 1.18, "resistivity_times_mean_free_path_along_best_axis_1e-16_ohm_m2": 78.8, "resistivity_times_mean_free_path_along_worst_axis_1e-16_ohm_m2": 88.2}, "structure": {"cell": {"a": 11.194, "c": 14.29}, "sites": [["Rh", "3a", 0, 0, 0], ["S", "6c", 0, 0, 0.2723], ["Br", "18h", 0.1018, 0.8982, 0.104], ["Br", "18h", 0.1052, 0.8948, 0.6591]], "relaxed_in": "r²SCAN+rVV10", "starting_structure": "a calculated one, made by putting other elements into a structure from the Materials Project or the Crystallography Open Database and relaxing it with the learned potential PET-OMat"}, "ground_state": {"method": "r²SCAN+rVV10", "program": "dft", "energy_above_hull_meV_per_atom": 67, "magnetic_order": "none"}, "notes_on_the_results": {"notes": ["The plasma frequency is 1.18 eV in the ab plane and 1.06 along c, with a root mean square of 1.14. On their own k-mesh, these sums have 0.50 states per eV and atom at the Fermi level.", "The resistivity times λ is 78.8 × 10⁻¹⁶ Ω m² in the ab plane and 88.2 along c, with a harmonic mean of 81.7.", "The remaining notes are on the crystal's structure and ground state.", "The ground state's Fermi level lies about 0.3 eV below a gap of about 1.5 eV, with 1 hole between them for every 15 atoms.", "In our runs, under 1% of the halogen-rich crystals that began from a measured structure were metals without moments. So the real crystal may distort, split its valences or take moments, and have a gap, though HSE06 seldom opened one in such a metal's own structure."]}, "run_times": {"this_property": ["r²SCAN+rVV10 single point with band energies, 5 runs (15 atoms, 108 k-points): from 8 s (bands at 58 k-points) to 34 s (bands at 320 k-points) on 16 vCPUs, summing to 98 s.", "BoltzTraP2, band interpolation and Boltzmann transport, 3 runs (15 atoms, 6 bands): from 2 s (58 irreducible k-points) to 3 s (144 irreducible k-points) on 4 vCPUs (AMD EPYC), summing to 8 s.", "Together these used 27 vCPU-minutes."]}}